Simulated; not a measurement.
{"formula": "Zr4Al3C6", "space_group": "P6_3/mmc", "property": "vacancy", "of": {"defect": "Al vacancy", "site": ["Al", "4f", "1/3", "2/3", 0.6893], "charge": 0}, "method": {"name": "r²SCAN supercell, relaxed in a fixed cell", "program": "dft", "known_error": "In 25 pure metals the vacancy's energy was 0.3 eV from the measured one on average and up to 1.1 eV off; no alloy or metallic compound was checked, and of magnetic compounds only two oxides, whose O vacancies were 0.3 and 0.9 eV too high."}, "notes": ["It is in a supercell of 182 atoms that repeats every 8.9 Å.", "In the compound the chemical potential of Al is at most its element's, and wherever it is lower, the vacancy costs less by as much.", "An element's sites are numbered in the order in which the structure lists them."], "structure": {"cell": {"a": 3.348, "c": 33.048}, "sites": [["Zr", "4e", 0, 0, 0.1206], ["Zr", "4f", "1/3", "2/3", 0.0401], ["Al", "2c", "1/3", "2/3", 0.25], ["Al", "4f", "1/3", "2/3", 0.6893], ["C", "2a", 0, 0, 0], ["C", "2d", "1/3", "2/3", 0.75], ["C", "4f", "1/3", "2/3", 0.1684], ["C", "4f", "1/3", "2/3", 0.5832]], "relaxed_in": "r²SCAN", "starting_structure": "a calculated one from the Materials Project"}, "values": {"formation_energy_with_its_atom_put_in_its_element_eV": 3.1, "the_same_with_no_atom_moved_eV": 5.56, "element_as": "fcc Al (space group Fm-3m)", "change_of_net_moment_muB": 0.0}, "ground_state": {"method": "r²SCAN", "program": "dft", "energy_above_hull_meV_per_atom": 0, "magnetic_order": "none"}, "notes_on_the_results": {"notes": ["Of the sites that DFT relaxed, the cheapest is Al2. The energy with no atom moved is rough, since it adds the gain by relaxing as found on the relaxation's coarser k-points.", "Relaxing moves the nearest atoms: 4 C by 0.12 Å outwards on average. The distances that shorten by 0.4 Å or more, to under 3.6 Å, are 3 Al–C from 2.70 to 2.28 Å.", "The final run's finer k-points raised the vacancy's energy by 0.17 eV, which is included. The vacancy is set against the supercell relaxed without it, which lies 0.02 eV under the undistorted crystal. A learned potential (PET-OMat) gave DFT its first guess, and found no other low minimum by pushing the atoms around this vacancy. From the undistorted crystal, DFT reached the same energy. A further site was relaxed only with that potential, which puts Al1 higher, though it can misrank them."]}, "run_times": {"this_property": ["Choice of a supercell: 3 s on 16 vCPUs (AMD EPYC).", "The learned potential PET-OMat, relaxations of a supercell with a vacancy (181 atoms, 2 defect positions): 98 s on 16 vCPUs (Intel Xeon).", "r²SCAN relaxation in a fixed cell, 3 runs (9 k-points): from 2.5 min (181 atoms, 6 steps) to 3.8 min (181 atoms, 7 steps) on 16 vCPUs (Intel Xeon), summing to 8.8 min.", "r²SCAN single point, 7 runs: from 92 s (181 atoms, 9 k-points, spin-polarised) to 7.2 min (182 atoms, 98 k-points) on 16 vCPUs (Intel Xeon), summing to 32 min.", "r²SCAN single point (26 atoms, 686 k-points): 90 s on 16 vCPUs (AMD EPYC).", "r²SCAN single point (26 atoms, 63 k-points): 32 s on 4 vCPUs (Intel Xeon 6975P-C).", "Together these used 12 vCPU-hours.", "Its runs, timed or not, include those on the perfect crystal, but not any shared ones behind its element's energy."]}}